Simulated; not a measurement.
{"formula": "Li8N2Te", "space_group": "I4_1md", "property": "point defect", "of": {"defect": "Si on N's site"}, "method": {"name": "HSE06 supercell at one k-point, with the atoms held where r²SCAN left them after a search in PBEsol, and corrected for its size, with a higher spin's energy counted from its closed shell's by a second code", "program": "VASP 6.6.1, with our DFT code for the band gap and the permittivities, our DFT code for the energy of a higher spin against its closed shell, and pydefect 0.10.1 for the correction", "known_error": "Only two deep acceptors' levels were checked, which were 0.06 and 0.13 eV deeper than measured. None of those checks against measurement had a state whose energy was counted from its closed shell's by a second code, as one is here."}, "notes": ["Charges from +3 to −1 were calculated, in a supercell of 88 atoms whose images lie 10.1 Å apart. There, at one mean-value k-point, away from Γ, VASP relaxed 19 defect structures with PBEsol, and then, with r²SCAN, the best at each charge that the defect held. A relaxation stops, often at its first step in the second functional, once it is predicted to gain under 4 meV more in the first or 8 meV in the second, and that gain is counted. One that runs out of steps may have up to 50 meV left. The size correction (after Kumagai and Oba) uses a static permittivity of 14.9 to 15.2 by axis.", "The remaining notes are on the crystal's structure and ground state.", "The gap in r²SCAN is typically 20 to 30% too narrow, by our tests."], "caution": "Some of these results are doubtful; see the notes after them.", "structure": {"cell": {"a": 7.167, "c": 10.191}, "sites": [["Li", "4a", 0, 0, 0], ["Li", "4a", 0, 0, 0.4178], ["Li", "8b", 0, 0.1542, 0.1845], ["Li", "16c", 0.1861, 0.2456, 0.5476], ["N", "8b", 0, 0.269, 0.3759], ["Te", "4a", 0, 0, 0.7296]], "relaxed_in": "r²SCAN", "starting_structure": "a calculated one from the Materials Project"}, "values": {"host_band_gap_eV": 3.39, "stable_charges": null, "transition_levels": [{"charges": "+3/0", "above_valence_band_eV": null, "below_conduction_band_eV": null}, {"charges": "0/-1", "above_valence_band_eV": 1.86, "below_conduction_band_eV": 1.53}]}, "ground_state": {"method": "r²SCAN", "program": "our DFT code", "energy_above_hull_meV_per_atom": 0, "magnetic_order": "none"}, "notes_on_the_results": {"notes": ["VASP then ran HSE06 on six of the defect's structures and on the perfect cell, with the atoms held. Those are the states that were stable in r²SCAN or might become so, and the hybrid hasn't tested any other charge. The valence-band top is the perfect cell's highest level, moved by r²SCAN's step from its k-point to the true top, and the gap of 3.4 eV is HSE06's by our DFT code. These values leave out spin–orbit coupling, which narrows the ground state's gap by 0.04 eV.", "The level (0/−1) lies 1.86 eV above the valence-band top and 1.53 eV below the conduction-band bottom.", "At a charge of −1, it has 10 Li at 2.27 to 2.60 Å, where N had 9 Li at 1.97 to 2.21 Å, and 2 Li atoms have moved 0.7 to 0.9 Å off their sites. At a charge of 0, with one unpaired electron and 39% of the atoms' spin on one Si, it has 10 Li at 2.32 to 2.70 Å, where N had 9 Li at 1.97 to 2.21 Å, and 3 Li atoms have moved 0.7 to 0.8 Å off their sites. At a charge of +3, it has 2 N at 1.88 Å and 1 Li at 2.41 Å, where N had 9 Li at 1.97 to 2.21 Å (of which 8 Li are now 2.35 to 3.61 Å away), and lies 1.5 Å off the site, and one Li atom has moved 1.8 Å away from the defect's site.", "Where a closed shell's last filled and first empty orbitals lay close in energy and were at least partly localised, our DFT code relaxed it in r²SCAN both without spin and as a triplet. For the charge of +1, where they lay 0.55 eV apart, the triplet was then relaxed in VASP too, and there it lies 0.02 eV higher than the closed shell. So the spin at +1 is unsure in r²SCAN. Our DFT code then ran HSE06 on both spins, each held at its own structure in r²SCAN. The higher spin's energy is VASP's for the closed shell plus our DFT code's difference, and its atoms' spins are our DFT code's, by Hirshfeld's partition. In HSE06 the triplet at +1 is 0.04 eV lower than the closed shell, and takes its place. That is too near for HSE06 to settle the spin. No state with opposed spins and no net moment was sought.", "No charge more positive than +3 was calculated, though it may reach one, so a level may be missing. Only the nearest neighbours are listed, so longer bonds may be left out.", "HSE06 often makes so wide a gap too narrow, by a few tenths of an eV or, in the widest, by over 2 eV, so levels may lie further from one edge or both than is given, and one just inside the true gap may be missed.", "With two or more holes, this defect may have a lower structure than the search found, since the atoms around it can then bond or move in more ways than were tried. So the values that this is likeliest to change aren't given, and the others are for the structures that were found."]}, "run_times": {"this_property": ["Our DFT code, r²SCAN single point (22 atoms, 75 k-points): 12 s on 4 vCPUs (AMD EPYC).", "Our DFT code, HSE06 single point with band energies (22 atoms, 75 k-points, bands at 4 k-points): 1.8 min on 16 vCPUs (AMD EPYC).", "Our DFT code, r²SCAN single point with band energies (22 atoms, 75 k-points, bands at 4 k-points): 11 s on 4 vCPUs (AMD EPYC).", "Our DFT code, r²SCAN DFPT Γ-point phonons, permittivity and Born charges with their ground state (22 atoms, 75 k-points, further k-points of its own for the field's response): 39 s on 16 vCPUs (AMD EPYC).", "pydefect, finite-size charge corrections, 35 runs: 2 to 8 s each on 4 vCPUs (AMD EPYC), summing to 1.8 min.", "Our DFT code, r²SCAN relaxation of a supercell's atoms, to compare its spins, 2 runs (88 atoms, 1 k-point): 92 s (2 steps) and 11 min (spin-polarised, 5 steps) on 4 vCPUs (Intel Xeon).", "Our DFT code, HSE06 single point of a supercell, to compare its spins, 2 runs (88 atoms, 1 k-point): 3.7 min and 12 min (spin-polarised) on 4 vCPUs (Intel Xeon).", "Its runs, timed or not, include those on the perfect crystal, and the semilocal search for the defect's structures."]}}